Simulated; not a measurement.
{"formula": "CaMg14NiO16", "space_group": "P4/mmm", "property": "magnetic ground state among collinear orders", "method": {"name": "r²SCAN+U (U = 2.4 eV on Ni)", "program": "dft", "known_error": "On oxides and halides with a U in our tests, it told rightly whether a magnet has a net moment or is an antiferromagnet in 158 of 184, missed measured ordered moments by 0.3 μB on average, and gave an order to 10 of 11 that really have none. Its competing phases and elements may have used any of our builds. Put on one zero, their energies agreed within 0.13 meV per atom in nine of ten, but about one magnetic run in fifty ended in another state."}, "notes": ["The moments are spins alone, and a site's is that within a sphere whose radius is about 0.4 of its atom's shortest bond.", "A label such as O6 counts that element's sites, in the structure's order.", "In our tests on oxides of divalent Mn or Ni, the gap in r²SCAN with a U was mostly too narrow, by up to 1.8 eV."], "caution": "Some of these results are doubtful; see the notes after them.", "values": {"magnetic_order": "antiferromagnetic", "kind_of_order_is_decided_in_this_method": true, "net_moment_μB_per_formula_unit": 0.0, "site_moments_μB": {"Ni": [1.68, -1.68], "O6": [0.04, -0.04]}, "list_of_orders": [{"order": "the ground state's order (spins opposed in all of the Ni–Ni pairs at 4.27 Å and half at 8.49 Å)", "energy_meV_per_magnetic_atom": -44}, {"order": "spins opposed in all of the Ni–Ni pairs at 4.27 Å and all at 8.49 Å", "energy_meV_per_magnetic_atom": -44}, {"order": "spins opposed in all of the Ni–Ni pairs at 4.27 Å and none at 8.49 Å", "energy_meV_per_magnetic_atom": -44}, {"order": "spins opposed in none of the Ni–Ni pairs at 4.27 Å and all at 8.49 Å", "energy_meV_per_magnetic_atom": 0.0}, {"order": "parallel spins", "energy_meV_per_magnetic_atom": 0}]}, "structure": {"cell": {"a": 8.487, "c": 4.268}, "sites": [["Ca", "1a", 0, 0, 0], ["Mg", "2f", 0, 0.5, 0], ["Mg", "4j", 0.254, 0.254, 0], ["Mg", "4m", 0.256, 0, 0.5], ["Mg", "4o", 0.2519, 0.5, 0.5], ["Ni", "1c", 0.5, 0.5, 0], ["O", "1b", 0, 0, 0.5], ["O", "1d", 0.5, 0.5, 0.5], ["O", "2e", 0, 0.5, 0.5], ["O", "4k", 0.2505, 0.2505, 0.5], ["O", "4l", 0.264, 0, 0], ["O", "4n", 0.2517, 0.5, 0]], "relaxed_in": "r²SCAN+U (U = 2.4 eV on Ni)", "starting_structure": "a calculated one from the Alexandria database"}, "ground_state": {"method": "r²SCAN+U", "program": "dft", "energy_above_hull_meV_per_atom": 38}, "notes_on_the_results": {"notes": ["By their coarse meshes of k-points, the list's energies can be several meV off.", "Spins are opposed in all of the Ni–Ni pairs at 4.27 Å. The spins form alternating (101) layers, 3.8 Å apart. The pairs that O bridges at over 140° are Ni–O–Ni at 4.27 Å (180°), all opposed.", "This is the lowest state found from seven collinear starts. The list's distances and energies, per Ni, are from rougher runs with fewer k-points, on the structure relaxed from parallel spins. With the full k-points, and relaxed only where that promised a gain, this state lies 44 meV per Ni below parallel spins. Relaxing this order promised next to no gain, so its structure is the one to which the parallel start relaxed. The list leaves out further states, from 0.0 up."]}}